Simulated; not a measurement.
{"formula": "Yb2VF8", "space_group": "P-1", "property": "altermagnetism and spin splitting", "method": {"name": "r²SCAN+U (U = 1 eV on V)", "program": "dft", "known_error": "Its classing of a given order agreed with a second analysis for all 137 antiferromagnets in our tests, so it is as sure as the calculated order and structure."}, "notes": ["These values belong to the calculated collinear order, which may well not be the real one, and another order would have others.", "The values leave out spin–orbit coupling.", "The remaining notes are on the crystal's structure and ground state.", "The crystal's structure is within 0.1 Å of space group C2/m.", "r²SCAN binds trivalent Yb too weakly, by about 0.6 eV for each Yb atom beyond its usual error, and divalent YbCl₂ by 0.4, in our tests against measurement. It also puts Yb's filled 4f levels too high, which narrows the gap of a compound of divalent Yb or closes it.", "r²SCAN+U can choose the wrong magnetic order, or give one to a crystal that really has none.", "With a U, an order of the d orbitals can distort a crystal far more than it really does."], "caution": "The crystal's structure or ground state is in some doubt; see the notes after the results.", "structure": {"cell": {"a": 4.522, "b": 5.877, "c": 5.975, "alpha": 73.72, "beta": 74.91, "gamma": 74.75}, "sites": [["Yb", "2i", 0.3722, 0.3296, 0.3333], ["V", "1a", 0, 0, 0], ["F", "2i", 0.1958, 0.5864, 0.5835], ["F", "2i", 0.2425, 0.1287, 0.1266], ["F", "2i", 0.2629, 0.6733, 0.0487], ["F", "2i", 0.2663, 0.0472, 0.6702]], "relaxed_in": "r²SCAN+U (U = 1 eV on V)", "starting_structure": "a guess, made by putting other elements into another crystal's structure, and relaxing or resizing it with learned potentials"}, "values": {"is_altermagnet": false, "largest_spin_moment_within_a_sphere_μB": 1.57}, "ground_state": {"method": "r²SCAN+U", "program": "dft", "energy_above_hull_meV_per_atom": 0, "magnetic_order": "antiferromagnetic", "kind_of_order_is_decided_in_this_method": false}, "notes_on_the_results": {"notes": ["In the calculated order, V spins are opposed in all of the V–V pairs at 4.52 Å and in all at 5.88 Å. In the calculated order, Yb spins are parallel out to 3.74 Å, and opposed in all of the Yb–Yb pairs at 3.81 Å and in all at 3.85 Å. The real crystal's pattern can be another.", "It isn't an altermagnet, since a translation takes one spin's atoms to the other's, which makes the two spins' bands the same at every k-point. None of the orders that were searched is one.", "The remaining notes are on the crystal's structure and ground state.", "The crystal's relaxation began in space group C2/m with 11 atoms in the primitive cell, and didn't keep that symmetry.", "The magnetic order is undecided, since the lowest states are too close to rank with confidence.", "The pattern of the opposed spins is in doubt, since the order that was lowest in rougher runs seems to lack a change of structure by which the ground state gained.", "The ground state's Fermi level lies less than 0.1 eV above a gap of about 0.6 eV, with 2 electrons between them for every 22 atoms.", "The crystal comes out as a metal with its U, which suits insulators: a U favours moments, and an order of charges or orbitals that would open a gap can be missed."]}}